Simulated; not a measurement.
{"formula": "YOF", "space_group": "Pnma", "property": "point defect", "of": {"defect": "Zr on Y's site"}, "method": {"name": "r²SCAN supercell at one k-point, searched from several starting structures in PBEsol, corrected for its size, and set against HSE06's band edges", "program": "VASP 6.6.1, with our DFT code for the band edges and the permittivity, and pydefect 0.10.1 for the correction"}, "notes": ["Charges from +1 to −3 were calculated, in a supercell of 96 atoms whose images lie 11.0 Å apart. There, at one mean-value k-point, away from Γ, VASP relaxed 23 defect structures with PBEsol, and then, with r²SCAN, the best at each charge that the defect held. A relaxation stops, often at its first step in the second functional, once it is predicted to gain under 4 meV more in the first or 8 meV in the second, and that gain is counted. One that runs out of steps may have up to 50 meV left. The size correction (after Kumagai and Oba) uses a static permittivity of 8.4 to 13.8 by axis.", "Each charge's spin was chosen at a k-point that splits degenerate levels, and in PBEsol unless another came close there, so a higher one may be the true one. Only the nearest neighbours are listed, so longer bonds may be left out. HSE06 often makes so wide a gap too narrow, by a few tenths of an eV or, in the widest, by over 2 eV, so levels may lie further from one edge or both than is given, and one just inside the true gap may be missed. The edges' error also passes into the formation energies of charged states, and of those with a shallow or localised carrier.", "The remaining notes are on the crystal's structure and ground state.", "The gap in r²SCAN is typically 20 to 30% too narrow, by our tests."], "caution": "Some of these results are doubtful; see the notes after them.", "values": {"host_band_gap_eV": 6.66, "stable_charges": [1, 0], "further_charges_may_be_stable": true, "transition_levels": [{"charges": "+1/0", "above_valence_band_eV": 5.32, "below_conduction_band_eV": 1.33}], "formation_energy_with_fermi_level_at_valence_band_top_eV": {"+1": -3.81, "0": 1.51}, "formation_energy_with_fermi_level_in_mid_gap_eV": -0.48, "growth_for_these_energies": {"favours_the_defect": "most", "chemical_potentials_from_elements_at_0_K_eV": {"Zr": -0.29, "Y": -1.48}, "in_equilibrium_with": ["solid ZrO (structure by analogy)", "solid Y₃O₂F₅ (structure by analogy)", "solid Y₄Zr₃O₁₂ from the Materials Project"]}, "unpaired_electrons": {"+1": 0, "0": 1}, "capture_of_a_carrier": {"charge_before": 0, "captures": "hole", "zero_phonon_line_eV": 5.32, "relaxation_energy_eV": 1.25, "mean_phonon_energy_meV": 65, "huang_rhys_factor": 19.2, "classical_barrier_to_nonradiative_capture_eV": 3.31, "emission_peak_if_radiative_eV": 4.07, "emission_width_at_300_K_eV": 0.73}}, "structure": {"cell": {"a": 10.961, "b": 3.697, "c": 4.064}, "sites": [["Y", "4c", 0.1014, 0.25, 0.2467], ["O", "4c", 0.0165, 0.25, 0.7449], ["F", "4c", 0.2736, 0.25, 0.5884]], "relaxed_in": "r²SCAN", "starting_structure": "a calculated one from the Alexandria database"}, "ground_state": {"method": "r²SCAN", "program": "our DFT code", "energy_above_hull_meV_per_atom": 19, "magnetic_order": "none"}, "notes_on_the_results": {"notes": ["Aligned by the mean electrostatic potential, HSE06's valence-band top lies 0.73 eV below r²SCAN's, and its conduction-band bottom 0.32 eV above r²SCAN's, whose gap is 5.61 eV with the supercell's settings. Unless it is said below, a deep level stays put while those edges move, so its depth changes by that edge's shift.", "At a charge of +1, it has 4 O at 2.09 Å and 3 F at 2.25 to 2.31 Å, where Y had 4 O at 2.23 to 2.26 Å and 3 F at 2.34 to 2.39 Å. At a charge of 0, with one unpaired electron and 80% of the atoms' spin on one Zr, it has 4 O at 2.11 to 2.18 Å and 3 F at 2.38 to 2.48 Å, where Y had 4 O at 2.23 to 2.26 Å and 3 F at 2.34 to 2.39 Å. At a charge of −2, with one unpaired electron and 47% of the atoms' spin on one Zr, it has 4 O at 2.16 to 2.25 Å and 2 F at 2.41 Å, where Y had 4 O at 2.23 to 2.26 Å and 3 F at 2.34 to 2.39 Å (of which 1 F is now 3.91 Å away), and one F atom has moved 1.9 Å away from the defect's site. At a charge of −3, with two unpaired electrons and 71% of the atoms' spin on one Zr and two Y, it has 4 O at 2.17 to 2.45 Å and 3 F at 2.27 to 2.41 Å, where Y had 4 O at 2.23 to 2.26 Å and 3 F at 2.34 to 2.39 Å, and lies 0.3 Å off the site, and one F atom has moved 1.2 Å off its site.", "At a charge of 0 the defect can capture a hole from the valence-band top, which frees 5.32 eV. The atoms then move, by 2.1 amu^½ Å in mass-weighted distance, and give 1.25 eV to phonons, so the emission peaks at 4.07 eV. Of that relaxation, 0.42 eV is the correction for the cell's size, mostly for the ions' polarisation beyond it. The motion and its forces are only those within the cell. By the forces that set off that motion, the phonons' mean energy is 65 meV, and so the Huang–Rhys factor is 19. That makes the band 0.67 eV wide at half its height in the cold, and 0.73 eV at 300 K. The two states' parabolas cross 3.3 eV up, which is the classical barrier to capture without light. Any error in HSE06's gap passes into these energies. Stiff modes rule the phonons' mean energy, so the Huang–Rhys factor is a lower bound. This isn't the light of a transition within Zr's own d or f shells, which wasn't calculated. The hole is taken from its band's edge, though by this method it first traps itself in this crystal, by 0.75 eV, which would lower the zero-phonon line by as much. In our tests in GaN, this method's emission peaks were 0.15 to 0.9 eV too low.", "Where Zr has a partly filled d or f shell, its levels are less sure, since r²SCAN misplaces such a shell. The spin isn't settled, since with no unpaired electrons the charge of −3 lies only about 0.02 eV higher than with two.", "At a charge of −2, but for the move of the conduction-band bottom to HSE06's, electrons are bound hardly more deeply than in the perfect crystal, if at all, and may lie on the host. So that charge isn't counted. Whether a charge more negative than 0 is stable isn't known, since that turns on an energy that this method can't give.", "These numbers aren't settled, and are only for information. With the Fermi level at the valence-band top, the formation energy came out at 7.48 eV at a charge of −1, 13.30 eV at −2 and 19.79 eV at −3. Counted from the valence-band top, the runs put the level (0/−2) at 5.89 eV and the level (−2/−3) at 6.49 eV.", "F₂ and O₂ are taken as no richer than at 1000 K and 1 bar, and all else is at 0 K. With the Fermi level less than 3.81 eV above the valence-band top its energy is below zero, so it would form until it had pushed the Fermi level back.", "The remaining notes are on the crystal's structure and ground state.", "The crystal lies 19 meV per atom above another structure of this formula, a measured one (COD 2106385) in space group R-3m."], "on_the_method": {"known_error": "Twenty donors' levels were 0.15 eV from measured ones on average, but the seven deeper than 0.1 eV were 0.4 off and the worst 1.4; formation energies were 0.5 eV off for Schottky and Frenkel pairs, nearly all in halides, and a like calculation of neutral oxygen vacancies was 0.8 eV off."}}, "run_times": {"this_property": ["Our DFT code, r²SCAN single point (12 atoms, 60 k-points): 7 s on 4 vCPUs (AMD EPYC).", "Our DFT code, HSE06 single point (12 atoms, 36 k-points): 25 s on 16 vCPUs (AMD EPYC).", "Our DFT code, r²SCAN single point with band energies (12 atoms, 120 k-points, bands at 4 k-points): 13 s on 4 vCPUs (AMD EPYC).", "Our DFT code, r²SCAN DFPT Γ-point phonons, permittivity and Born charges with their ground state (12 atoms, 60 k-points, further k-points of its own for the field's response): 19 s on 16 vCPUs (AMD EPYC).", "pydefect, finite-size charge corrections, 28 runs: 2 to 3 s each on 4 vCPUs (AMD EPYC), summing to 67 s.", "Its runs, timed or not, include those on the perfect crystal, and any on an element, but not those behind its hull of competing phases."]}}